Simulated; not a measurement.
{"formula": "Rb3Mg2NpSe6", "space_group": "C2/m", "property": "altermagnetism and spin splitting", "method": {"name": "r²SCAN+rVV10", "program": "dft", "known_error": "Its classing of a given order agreed with a second analysis for all 137 antiferromagnets in our tests, so it is as sure as the calculated order and structure."}, "notes": ["These values belong to the calculated collinear order, which may well not be the real one, and another order would have others.", "The values leave out spin–orbit coupling.", "The remaining notes are on the crystal's structure and ground state.", "A partly filled 5f shell has several states in r²SCAN, and a calculation can end in one that is up to 0.1 eV per atom above the lowest, with another gap and another ranking of the magnetic orders.", "The moments on neptunium are the spins alone, without the orbital moment, which opposes the spin and is usually as large or larger. The real moments on neptunium, and their order, may be quite different, or they may vanish.", "r²SCAN puts the filled 5f levels of neptunium too high and the empty ones too low, so the real gap may be much wider than r²SCAN's.", "r²SCAN+rVV10 can choose the wrong magnetic order, or give one to a crystal that really has none."], "values": {"is_altermagnet": false, "largest_spin_moment_within_a_sphere_μB": 2.65}, "structure": {"cell": {"a": 7.021, "b": 12.165, "c": 8.244, "beta": 106.45}, "sites": [["Rb", "2a", 0, 0, 0], ["Rb", "4g", 0, 0.3309, 0], ["Mg", "4h", 0, 0.1663, 0.5], ["Np", "2d", 0, 0.5, 0.5], ["Se", "4i", 0.2329, 0, 0.6918], ["Se", "8j", 0.2293, 0.3344, 0.6905]], "relaxed_in": "r²SCAN+rVV10", "starting_structure": "a calculated one from the Alexandria database"}, "ground_state": {"method": "r²SCAN+rVV10", "program": "dft", "energy_above_hull_meV_per_atom": 58, "magnetic_order": "antiferromagnetic"}, "notes_on_the_results": {"notes": ["In the calculated order, spins are opposed in 2/3 of the Np–Np pairs at 7.02 Å and in all at 8.24 Å. The real crystal's pattern can be another.", "It isn't an altermagnet, since a translation takes one spin's atoms to the other's, which makes the two spins' bands the same at every k-point. None of the orders that were searched is one."]}}